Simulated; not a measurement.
{"formula": "C12H10Br2N2Zn", "space_group": "P-1", "property": "spin–orbit splittings at the band edges", "method": {"name": "r²SCAN with spin–orbit coupling", "program": "dft", "known_error": "In our tests on 11 semiconductors with no atom heavier than tellurium, r²SCAN's split-off energies were typically 5% under the measured ones (in Carrier and Wei, arXiv:cond-mat/0403409), while its gaps are usually too narrow, and its spin splittings have had only one test against measurement (Sakano et al., arXiv:1205.3005)."}, "notes": ["The bands, and so the gap, were made self-consistent with spin–orbit coupling, with no atom moved.", "The crystal has an inversion, which with time reversal keeps every level twofold, so no band's spins are split.", "Coordinates of k are in the reciprocal axes of the conventional cell.", "The remaining notes are on the crystal's structure and ground state.", "The gap in r²SCAN+rVV10 is typically 20 to 30% too narrow, by our tests."], "values": {"r²SCAN_gap_without_the_coupling_eV": 2.59, "r²SCAN_gap_with_the_coupling_eV": 2.58, "valence_top_at": "near k = (0.5, 0.33, 0.58)", "conduction_bottom_at": "zone-boundary point k = (0.5, 0.5, 0)", "valence_spin_splitting_meV": 0, "valence_spin_splitting_coefficient_α_eV_Å": 0, "conduction_spin_splitting_meV": 0, "conduction_spin_splitting_coefficient_α_eV_Å": 0}, "structure": {"cell": {"a": 5.43, "b": 7.721, "c": 15.386, "alpha": 77.87, "beta": 88.29, "gamma": 89.58}, "sites": [["N", "2i", 0.1217, 0.3263, 0.3227], ["N", "2i", 0.1316, 0.6632, 0.153], ["H", "2i", 0.0046, 0.219, 0.747], ["H", "2i", 0.0377, 0.4726, 0.6252], ["H", "2i", 0.0317, 0.1035, 0.6266], ["H", "2i", 0.0609, 0.2693, 0.0564], ["H", "2i", 0.262, 0.1075, 0.2805], ["H", "2i", 0.2494, 0.565, 0.0439], ["H", "2i", 0.3228, 0.0461, 0.836], ["H", "2i", 0.3487, 0.6606, 0.5329], ["H", "2i", 0.3533, 0.163, 0.5142], ["H", "2i", 0.4012, 0.0702, 0.0808], ["Zn", "2i", 0.3486, 0.5048, 0.2425], ["C", "2i", 0.0253, 0.2275, 0.8157], ["C", "2i", 0.0461, 0.6127, 0.6252], ["C", "2i", 0.0436, 0.9635, 0.6263], ["C", "2i", 0.0573, 0.2561, 0.9877], ["C", "2i", 0.1218, 0.1527, 0.3223], ["C", "2i", 0.1164, 0.6511, 0.0676], ["C", "2i", 0.2038, 0.131, 0.8664], ["C", "2i", 0.2206, 0.7193, 0.5736], ["C", "2i", 0.2232, 0.9008, 0.5734], ["C", "2i", 0.226, 0.1456, 0.955], ["C", "2i", 0.3972, 0.0237, 0.52], ["C", "2i", 0.4111, 0.0513, 0.0128], ["Br", "2i", 0.3821, 0.6543, 0.8344], ["Br", "2i", 0.4579, 0.6983, 0.3381]], "relaxed_in": "r²SCAN+rVV10", "starting_structure": "a measured one from the Crystallography Open Database"}, "ground_state": {"method": "r²SCAN+rVV10", "program": "dft", "energy_above_hull_meV_per_atom": 197, "magnetic_order": "none"}, "notes_on_the_results": {"notes": ["Without the coupling, neither edge is a threefold level that lies clear of the other bands, so no split-off energy is given."]}, "run_times": {"this_property": ["r²SCAN single point, 2 runs (54 atoms): 9 s (18 k-points) and 20 s (64 k-points) on 16 vCPUs (AMD EPYC).", "r²SCAN single point with band energies, 2 runs (54 atoms, 18 k-points): 18 s (bands at 38 k-points) and 26 s (bands at 71 k-points) on 16 vCPUs (AMD EPYC).", "r²SCAN+SOC single point with band energies (54 atoms, 18 k-points, with a search for the band edges over many further k-points): 31 s on 16 vCPUs (AMD EPYC).", "Together these used 28 vCPU-minutes."]}}